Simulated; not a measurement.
{"material": "Hf0.5Zr0.5O2 with Lu on 3.12% of the cation sites and Ta on 3.12% of the cation sites, stress-free", "series": ["Hf0.5Zr0.5O2 with 1 X on cation sites and 1 Ta on cation sites, in a cell of 32 formula units, stress-free: the element X changes", "Fluorite oxides with 1 Lu on cation sites and 1 Ta on cation sites, in a cell of 32 formula units, stress-free: the host changes", "Hf0.5Zr0.5O2 with n Lu on cation sites and n Ta on cation sites, in a cell of 32 formula units, stress-free: the number n changes"], "method": "Plane-wave PAW DFT in our DFT code, with static nuclei, in a neutral periodic cell of 32 formula units, Hf15Zr15LuTaO64. Structures were searched with the learned potential PET-MAD, which also proposed the steps, and relaxed on r²SCAN+rVV10's forces at the k-point (¼, ¼, ¼). Values in r²SCAN, PBEsol and LDA are each relaxed again in that functional, on its own lattice, and HSE06's are single points on the r²SCAN+rVV10 structures. Energies, gaps and charges are taken on four k-points that include Γ, after a search for lower electronic states, which also tries spin in the main method, and in the others if the gap is narrow. A gap is between the last filled and the first empty level there, a defect's included. The smooth cutoff is centred at 570 eV, or 510 eV in HSE06. The cell's edges are free and its angles held, but for the monoclinic phase's own. The polar phase's long axis is a, its polar and spacer layers alternate along b, and its polar axis is c. Space groups are those of the pure oxides. Each phase was tested for a plateau by relaxing its atoms further, towards 0.001 eV/Å, and then its cell if they moved, and any fall of over 0.5 meV per formula unit was kept. The cations are in one fixed quasi-random arrangement. Coordinations are Hoppe's effective ones, with their weighted bond lengths. The search for the tetragonal phase leans against forms in which Hf and Zr lose their eighth bond, and of two searches for a sevenfold phase, one that keeps it whole is preferred to one that half collapses. Two cells' levels are lined up by the mean electrostatic potential at their O atoms. There is no vibrational, surface or interface energy.", "known_errors": ["The checks against measurements give mean differences, for r²SCAN+rVV10 unless another method is named. Our marks were set beforehand. A value's is in brackets, and changes between compositions or stresses have to be within 50% of their size, with 80% going the right way.", "The polar phase's lattice constants, against measured ones of HfO2 with Ce, Y or Zr and of ZrO2: 0.6% off on 16 values (mark 1%). This met our marks.", "The HSE06 gap, against a film of Hf0.5Zr0.5O2: 6% too high on 1 value (mark 10%). This met our marks.", "The tetragonal phase's energy over the monoclinic's at 0 K, against the heats of that change in hot HfO2 and ZrO2: 28% too high on 2 values (mark 30%); the change is 98% off. This missed our marks.", "Whether the dopants with which one lab found a high remanent polarisation (Y, La, Sr, Ba, Nd, Sm and Er) favour polar over monoclinic HfO2, at 6.25%, more than those with a low one (Al, Ga, In, Mg, Co and Ni): 42 of 42 pairs go the right way. This met our marks. The order within either group wasn't tested.", "Which way HfO2's phases move with more Y, Sr, Ba, Mg or Ce, against experiment: 5 of 6 go the right way. This met our marks. The wrong one is Mg's.", "Other dopants weren't checked, nor the effects of vacancies or strain.", "VASP's r²SCAN+rVV10 differs by 6% on 23 energies (of 36 meV per formula unit on average).", "In undoped crystals, on 33 energies (of 47 meV per formula unit on average), the differences from the RPA are 6% for r²SCAN+rVV10, 33% for r²SCAN, 13% for PBEsol, 35% for LDA and 50% for HSE06.", "A doped cell's stress-free phases are searched twice, the second time harder. So a lower form may remain.", "Another quasi-random arrangement of the dopants changed 84 energies between phases by 24% on average, and 28 meV per formula unit at most."], "doubts": ["Some of these results are doubtful; see the notes after them."], "energy_over_the_polar_phase_meV_per_formula_unit": {"monoclinic (P2₁/c)": {"r²SCAN+rVV10": -37.2, "r²SCAN": -53.7, "PBEsol": -54.7, "LDA": -42.8, "HSE06": -63.1, "methods_agree_on_the_sign": "yes"}, "antipolar orthorhombic (Pbca)": {"r²SCAN+rVV10": -17.1, "r²SCAN": -13.1, "PBEsol": -14.2, "LDA": -16.3, "HSE06": -10.6, "methods_agree_on_the_sign": "yes"}, "tetragonal (P4₂/nmc)": {"r²SCAN+rVV10": 51.1, "r²SCAN": 53.0, "PBEsol": 48.5, "LDA": 38.0, "HSE06": 51.1, "methods_agree_on_the_sign": "yes"}, "non-polar orthorhombic (Pbcn)": {"r²SCAN+rVV10": 82.2, "r²SCAN": 40.4, "PBEsol": 79.4, "HSE06": 13.9, "methods_agree_on_the_sign": "yes among these, but there is no value in LDA"}}, "lowest_of_these": {"r²SCAN+rVV10": "monoclinic", "r²SCAN": "monoclinic", "PBEsol": "monoclinic", "LDA": "monoclinic", "HSE06": "monoclinic"}, "r²SCAN+rVV10_over_the_polar_phase_in_two_other_quasi_random_arrangements_searched_once_meV_per_formula_unit": [{"monoclinic": -37.2, "antipolar": -16.9, "tetragonal": 47.1, "Pbcn": 80.2}, {"monoclinic": -37.8, "antipolar": -16.1, "tetragonal": 50.6, "Pbcn": 81.8}], "changes": {"from": "Hf0.5Zr0.5O2, stress-free", "the monoclinic (P2₁/c) phase's energy over the polar phase's, in meV per formula unit": {"r²SCAN+rVV10": 1.7, "r²SCAN": 2.0, "PBEsol": 1.7, "LDA": 1.4, "HSE06": 2.5, "methods_agree_on_the_sign": "too close to tell"}, "the antipolar orthorhombic (Pbca) phase's energy over the polar phase's, in meV per formula unit": {"r²SCAN+rVV10": -0.3, "r²SCAN": -0.1, "PBEsol": -0.2, "LDA": -0.4, "HSE06": -0.1, "methods_agree_on_the_sign": "too close to tell"}, "the tetragonal (P4₂/nmc) phase's energy over the polar phase's, in meV per formula unit": {"r²SCAN+rVV10": -2.8, "r²SCAN": -3.4, "PBEsol": -2.0, "LDA": -1.2, "HSE06": -3.1, "methods_agree_on_the_sign": "too close to tell"}, "the non-polar orthorhombic (Pbcn) phase's energy over the polar phase's, in meV per formula unit": {"r²SCAN+rVV10": -6.1, "r²SCAN": -6.1, "PBEsol": -6.1, "HSE06": -5.6, "methods_agree_on_the_sign": "yes among these, but there is no value in LDA"}, "the polar phase's gap, in eV": {"r²SCAN+rVV10": -0.39, "r²SCAN": -0.38, "PBEsol": -0.34, "LDA": -0.37, "HSE06": -0.38, "methods_agree_on_the_sign": "yes"}, "the polar phase's last filled and first empty levels, in eV": {"HSE06": [0.02, -0.36]}}, "phases": {"polar orthorhombic (Pca2₁)": {"search": "PET-MAD relaxed 51 starts, of which 51 kept this phase, and r²SCAN+rVV10 refined 2.", "r²SCAN+rVV10": {"a_b_c_A": [5.251, 5.041, 5.065], "volume_per_cation_site_A3": 33.52, "by_element": {"Lu": {"coordination": 6.8, "bond_A": 2.227, "bader_charge_e": 2.22}, "Hf": {"coordination": 6.8, "bond_A": 2.133, "bader_charge_e": 2.73}, "Zr": {"coordination": 6.7, "bond_A": 2.144, "bader_charge_e": 2.69}, "Ta": {"coordination": 6.6, "bond_A": 2.046, "bader_charge_e": 3.04}, "O": {"coordination": 3.4, "bond_A": 2.135, "bader_charge_e": -1.35}}, "mean_anion_shifts_from_fluorite_A": {"tetragonal_along_a": 0.354, "polar_along_c": 0.287, "antipolar_along_c": 0.283}, "rms_shift_from_the_pure_phase_A": 0.05}, "r²SCAN": {"a_b_c_A": [5.268, 5.052, 5.081]}, "PBEsol": {"a_b_c_A": [5.243, 5.035, 5.058]}, "LDA": {"a_b_c_A": [5.198, 4.998, 5.016]}, "gap_eV": {"r²SCAN+rVV10": 4.19, "r²SCAN": 4.2, "PBEsol": 3.69, "LDA": 3.68, "HSE06": 5.34}}, "monoclinic (P2₁/c)": {"search": "PET-MAD relaxed 51 starts, of which 51 kept this phase, and r²SCAN+rVV10 refined 2.", "r²SCAN+rVV10": {"a_b_c_A": [5.272, 5.11, 5.208], "angles_deg": [90.0, 90.0, 99.2], "volume_per_cation_site_A3": 34.63, "by_element": {"Lu": {"coordination": 6.8, "bond_A": 2.219, "bader_charge_e": 2.21}, "Hf": {"coordination": 6.7, "bond_A": 2.128, "bader_charge_e": 2.72}, "Zr": {"coordination": 6.7, "bond_A": 2.14, "bader_charge_e": 2.68}, "Ta": {"coordination": 6.6, "bond_A": 2.045, "bader_charge_e": 3.04}, "O": {"coordination": 3.4, "bond_A": 2.133, "bader_charge_e": -1.35}}}, "r²SCAN": {"a_b_c_A": [5.312, 5.135, 5.203], "angles_deg": [90.0, 90.0, 99.4]}, "PBEsol": {"a_b_c_A": [5.282, 5.113, 5.194], "angles_deg": [90.0, 90.0, 99.6]}, "LDA": {"a_b_c_A": [5.225, 5.068, 5.162], "angles_deg": [90.0, 90.0, 99.5]}, "gap_eV": {"r²SCAN+rVV10": 4.09, "r²SCAN": 4.07, "PBEsol": 3.56, "LDA": 3.56, "HSE06": 5.21}, "last_filled_and_first_empty_levels'_shifts_from_the_polar_phase_eV": {"HSE06": [0.02, -0.11]}}, "antipolar orthorhombic (Pbca)": {"search": "PET-MAD relaxed 51 starts, of which 51 kept this phase, and r²SCAN+rVV10 refined 2.", "r²SCAN+rVV10": {"a_b_c_A": [5.239, 5.013, 5.067], "volume_per_cation_site_A3": 33.27, "by_element": {"Lu": {"coordination": 6.9, "bond_A": 2.23, "bader_charge_e": 2.22}, "Hf": {"coordination": 6.8, "bond_A": 2.136, "bader_charge_e": 2.73}, "Zr": {"coordination": 6.8, "bond_A": 2.147, "bader_charge_e": 2.69}, "Ta": {"coordination": 6.7, "bond_A": 2.051, "bader_charge_e": 3.04}, "O": {"coordination": 3.4, "bond_A": 2.137, "bader_charge_e": -1.35}}}, "r²SCAN": {"a_b_c_A": [5.249, 5.026, 5.082]}, "PBEsol": {"a_b_c_A": [5.233, 5.007, 5.061]}, "LDA": {"a_b_c_A": [5.193, 4.968, 5.018]}, "gap_eV": {"r²SCAN+rVV10": 4.2, "r²SCAN": 4.2, "PBEsol": 3.7, "LDA": 3.7, "HSE06": 5.36}, "last_filled_and_first_empty_levels'_shifts_from_the_polar_phase_eV": {"HSE06": [-0.13, -0.1]}}, "tetragonal (P4₂/nmc)": {"search": "PET-MAD relaxed 51 starts, of which 51 kept this phase, and r²SCAN+rVV10 refined 8.", "r²SCAN+rVV10": {"a_b_c_A": [5.193, 5.067, 5.064], "volume_per_cation_site_A3": 33.32, "by_element": {"Lu": {"coordination": 7.5, "bond_A": 2.263, "bader_charge_e": 2.23}, "Hf": {"coordination": 6.6, "bond_A": 2.14, "bader_charge_e": 2.74}, "Zr": {"coordination": 6.7, "bond_A": 2.152, "bader_charge_e": 2.7}, "Ta": {"coordination": 4.5, "bond_A": 1.945, "bader_charge_e": 3.01}, "O": {"coordination": 3.3, "bond_A": 2.142, "bader_charge_e": -1.36}}, "rms_shift_from_the_pure_phase_A": 0.07, "share_of_Hf_and_Zr_with_eight_bonds_of_those_that_vacancies_allow": 1}, "r²SCAN": {"a_b_c_A": [5.221, 5.079, 5.078]}, "PBEsol": {"a_b_c_A": [5.177, 5.061, 5.057]}, "LDA": {"a_b_c_A": [5.11, 5.021, 5.018]}, "gap_eV": {"r²SCAN+rVV10": 4.27, "r²SCAN": 4.36, "PBEsol": 3.8, "LDA": 3.68, "HSE06": 5.56}, "last_filled_and_first_empty_levels'_shifts_from_the_polar_phase_eV": {"HSE06": [-0.15, 0.08]}}, "non-polar orthorhombic (Pbcn)": {"search": "PET-MAD relaxed 51 starts, of which 51 kept this phase, and r²SCAN+rVV10 refined 2.", "r²SCAN+rVV10": {"a_b_c_A": [5.693, 4.952, 5.206], "volume_per_cation_site_A3": 36.69, "by_element": {"Lu": {"coordination": 5.9, "bond_A": 2.19, "bader_charge_e": 2.23}, "Hf": {"coordination": 5.8, "bond_A": 2.08, "bader_charge_e": 2.74}, "Zr": {"coordination": 5.8, "bond_A": 2.095, "bader_charge_e": 2.7}, "Ta": {"coordination": 5.8, "bond_A": 1.988, "bader_charge_e": 3.05}, "O": {"coordination": 2.9, "bond_A": 2.086, "bader_charge_e": -1.36}}}, "r²SCAN": {"a_b_c_A": [5.736, 4.946, 5.23]}, "PBEsol": {"a_b_c_A": [5.7, 4.944, 5.202]}, "gap_eV": {"r²SCAN+rVV10": 4.7, "r²SCAN": 4.69, "PBEsol": 4.21, "HSE06": 5.89}, "last_filled_and_first_empty_levels'_shifts_from_the_polar_phase_eV": {"HSE06": [-0.38, 0.17]}}}, "r²SCAN+rVV10_structure_of_the_polar_phase": {"cell_A": [[10.502, 0.0, 0.0], [0.0, 10.081, 0.0], [0.0, 0.0, 10.13]], "fractional_positions": {"Lu": "0.0139 0.0084 0.0002", "Hf": "0.0168 0.0092 0.4998; 0.9848 0.2394 0.7498; 0.0158 0.5093 0.5007; 0.9830 0.7430 0.2522; 0.2663 0.2416 0.4999; 0.2660 0.7413 0.5007; 0.4854 0.2423 0.2524; 0.4843 0.2405 0.7505; 0.5166 0.5081 0.0000; 0.5168 0.5065 0.5011; 0.4836 0.7409 0.2488; 0.7342 0.0099 0.7507; 0.7659 0.2408 0.0002; 0.7671 0.2410 0.5014; 0.7671 0.7412 0.9987", "Zr": "0.9839 0.2411 0.2507; 0.0142 0.5082 0.9998; 0.9830 0.7427 0.7512; 0.2336 0.0089 0.2501; 0.2341 0.0086 0.7484; 0.2637 0.2400 0.9966; 0.2347 0.5078 0.7502; 0.2665 0.7428 0.9979; 0.5155 0.0090 0.0007; 0.5156 0.0078 0.4993; 0.4861 0.7408 0.7492; 0.7350 0.0101 0.2487; 0.7337 0.5097 0.2502; 0.7348 0.5067 0.7499; 0.7652 0.7423 0.5007", "Ta": "0.2330 0.5098 0.2495", "O": "0.1351 0.1504 0.1290; 0.1173 0.1453 0.3771; 0.1326 0.1452 0.6229; 0.1222 0.1509 0.8708; 0.0703 0.4166 0.1889; 0.1869 0.4131 0.4237; 0.0667 0.4088 0.6779; 0.1841 0.4123 0.9336; 0.1396 0.6403 0.1301; 0.1177 0.6427 0.3735; 0.1348 0.6433 0.6237; 0.1161 0.6431 0.8764; 0.0700 0.9072 0.1892; 0.1856 0.9111 0.4352; 0.0649 0.9113 0.6796; 0.1884 0.9076 0.9253; 0.3834 0.1129 0.1263; 0.3667 0.1073 0.3757; 0.3838 0.1076 0.6244; 0.3687 0.1045 0.8746; 0.3136 0.3511 0.1885; 0.4344 0.3391 0.4327; 0.3157 0.3387 0.6802; 0.4326 0.3408 0.9303; 0.3804 0.6001 0.1284; 0.3604 0.6019 0.3711; 0.3843 0.6048 0.6223; 0.3685 0.6049 0.8753; 0.3195 0.8407 0.1790; 0.4342 0.8363 0.4296; 0.3171 0.8384 0.6787; 0.4369 0.8376 0.9320; 0.6320 0.1476 0.1258; 0.6169 0.1469 0.3755; 0.6341 0.1451 0.6258; 0.6158 0.1453 0.8754; 0.5650 0.4101 0.1807; 0.6840 0.4099 0.4322; 0.5650 0.4092 0.6804; 0.6820 0.4093 0.9323; 0.6312 0.6458 0.1254; 0.6127 0.6436 0.3758; 0.6337 0.6426 0.6252; 0.6177 0.6440 0.8762; 0.5657 0.9111 0.1833; 0.6843 0.9117 0.4317; 0.5658 0.9115 0.6813; 0.6846 0.9117 0.9317; 0.8781 0.1107 0.1286; 0.8677 0.1064 0.3771; 0.8840 0.1043 0.6248; 0.8623 0.1110 0.8715; 0.8191 0.3454 0.1780; 0.9341 0.3408 0.4326; 0.8169 0.3383 0.6805; 0.9356 0.3385 0.9314; 0.8848 0.6090 0.1255; 0.8668 0.6058 0.3760; 0.8845 0.6049 0.6248; 0.8654 0.6003 0.8758; 0.8167 0.8403 0.1801; 0.9348 0.8395 0.4309; 0.8142 0.8401 0.6807; 0.9299 0.8313 0.9276"}}, "notes_on_the_results": {"doubts": ["In LDA, the Pbcn phase relaxed to a structure nearer to the polar phase. It ended 0.05 Å rms from the pure polar phase, with 0 atoms over 0.7 Å from its sites, and 1% of the way to another variant of it."]}, "run_times": ["one phase's search with PET-MAD, and its r²SCAN+rVV10 relaxations in our DFT code, 20 runs (96 atoms): 132 to 790 s each on 8 vCPUs (AMD EPYC, Intel Xeon).", "tighter r²SCAN+rVV10 relaxations of the phases in our DFT code, 15 runs (96 atoms): 63 to 224 s each on 8 vCPUs (AMD EPYC, Intel Xeon).", "r²SCAN+rVV10 single points in our DFT code, with a search for lower electronic states and Bader charges (96 atoms): 872 s on 16 vCPUs (AMD EPYC).", "the phases, bands and saddle relaxed again in r²SCAN, in our DFT code, with steps from PET-MAD (96 atoms): 1,544 s on 8 vCPUs (AMD EPYC).", "tighter r²SCAN relaxations of the phases in our DFT code (96 atoms): 879 s on 8 vCPUs (Intel Xeon).", "r²SCAN single points in our DFT code, with a search for lower electronic states (96 atoms): 686 s on 16 vCPUs (Intel Xeon).", "the phases, bands and saddle relaxed again in PBEsol, in our DFT code, with steps from PET-MAD (96 atoms): 2,881 s on 8 vCPUs (Intel Xeon).", "tighter PBEsol relaxations of the phases in our DFT code (96 atoms): 736 s on 8 vCPUs (Intel Xeon).", "PBEsol single points in our DFT code, with a search for lower electronic states (96 atoms): 110 s on 16 vCPUs (AMD EPYC).", "the phases, bands and saddle relaxed again in LDA, in our DFT code, with steps from PET-MAD (96 atoms): 4,961 s on 8 vCPUs (Intel Xeon).", "tighter LDA relaxations of the phases in our DFT code (96 atoms): 165 s on 8 vCPUs (Intel Xeon).", "LDA single points in our DFT code, with a search for lower electronic states (96 atoms): 67 s on 16 vCPUs (AMD EPYC).", "HSE06 single points in our DFT code, with a search for lower electronic states, 2 runs (96 atoms): 81 s each on one H100.", "r²SCAN+rVV10 single points in our DFT code, with a search for lower electronic states, 3 runs (96 atoms): 149 to 288 s each on 16 vCPUs (AMD EPYC, Intel Xeon 6975P-C, Intel Xeon Platinum 8488C)."]}